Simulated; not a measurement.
{"formula": "LiMoS2", "space_group": "P-1", "property": "Bader charges", "method": {"name": "r²SCAN, with Bader's analysis of the density", "program": "our DFT code", "known_error": "In our tests on over 100 crystals, our DFT code's and VASP's mean charges of an element differed by 0.01 e in the median, and by about 0.3 e at most, in perchlorates, where our DFT code's match a calculation with all the electrons."}, "notes": ["Sites are numbered by element in the order of the structure's list, and are given only where an element's atoms differ by 0.05 e or more.", "A Bader charge is not an oxidation state: in a salt it's usually smaller, and in an alloy it also counts how the atoms share the space.", "Our own script averages the atoms' charges, and gives any maximum of the density on a bond between two like atoms of a non-metal or metalloid to those atoms.", "The remaining notes are on the crystal's structure and ground state.", "The gap in r²SCAN is typically 20 to 30% too narrow, by our tests."], "structure": {"cell": {"a": 6.261, "b": 6.646, "c": 6.774, "alpha": 61.05, "beta": 89.86, "gamma": 89.76}, "sites": [["Li", "2i", 0.0093, 0.4816, 0.2904], ["Li", "2i", 0.0209, 0.9903, 0.2596], ["Mo", "2i", 0.4965, 0.942, 0.808], ["Mo", "2i", 0.4999, 0.508, 0.7911], ["S", "2i", 0.2272, 0.6558, 0.931], ["S", "2i", 0.2545, 0.1817, 0.8958], ["S", "2i", 0.2804, 0.1535, 0.4294], ["S", "2i", 0.3, 0.678, 0.4091]], "relaxed_in": "r²SCAN", "starting_structure": "a calculated one from the Materials Project"}, "values": {"mean_charges_e": {"Li": 0.89, "Mo": 1.24, "S": -1.07}, "charges_of_unlike_sites_e": {"S1": -1.02, "S2": -1.05, "S3": -1.08, "S4": -1.12}, "mean_basin_volumes_Å3": {"Li": 3.4, "Mo": 12.9, "S": 22.7}}, "ground_state": {"method": "r²SCAN", "program": "our DFT code", "energy_above_hull_meV_per_atom": 12, "magnetic_order": "none"}, "run_times": {"this_property": ["Our DFT code, r²SCAN single point with Bader charges (16 atoms, 180 k-points): 12 s on 16 vCPUs (AMD EPYC)."]}}